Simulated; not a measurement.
{"material": "amorphous Ho₀.₉Zr₀.₁O₁.₁₃N₀.₂₈ on GaN", "family": "amorphous insulators on GaN and silicon carbide", "design": {"channel": "GaN", "host": "Ho", "guest": "Zr", "share": 0.1, "nitrogen": 0.2}, "what": "one cell of amorphous Ho₀.₉Zr₀.₁O₁.₁₃N₀.₂₈", "formula": "Ho37Zr4N11O47", "method": "Quenched from the melt with the learned potential PET-MAD, which also gave the vibrations, and relaxed with its cell in r²SCAN (our DFT code). The gap with vibrations is from one snapshot, so its difference from the gap at rest is noisy. A gap is at Γ. It passes over one filled level for every 20 anions, and up to as many empty ones that are spread over fewer than ten atoms. The optical permittivity is from r²SCAN in VASP.", "check_against_measurements": {"summary": "Barriers for holes were compared with 18 photoemission values from three groups, mostly of simple oxides on GaN. A change of insulator within one group's values was 0.63 eV off, against 1.03 eV for predicting no change, but among the metal oxides alone it was hardly better than predicting no change. Barriers for electrons failed the same check (1.6 eV off, no better than no change), and oxynitrides, the interface's own dipole and the other properties are unchecked.", "properties": {"barrier for holes": {"bar": "missed, with an error in a change of 0.63 eV, where 0.5 was allowed and predicting no change gives 1.03", "least_change_taken_as_resolved": "0.65 eV"}}, "failed": {"barrier for electrons": "an error in a change of 1.63 eV, against a bar of 0.50 and 1.60 for predicting no change"}}, "known_limit": "Against 12 measured cases on GaN and SiC, ten of this method's conduction edges were within about 0.8 eV, as often high as low. MgO's was about 3 eV too low, and that of an oxide of Al and Ti 1.5 eV too high. So a change in the barrier for electrons between insulators was no better than predicting none. Where our DFT code holds a lanthanide's 4f shell in the core, it uses pslibrary's PAW files with an added f projector. That projector was set by agreement with VASP, so a repeat in VASP isn't wholly independent.", "caveats": ["The learned potential treated Ho as Y. DFT has Ho with its 4f shell in the core, so the edges leave out any 4f levels.", "By our own rule, a cell is partly crystallised if its cations' strongest Bragg peak is over half a perfect crystal's. Glassy ones have 0.15 to 0.4 of it, and some lie between.", "The hybrid's gaps of these glasses can miss those of real films by about 2 eV either way. Silica's is 9.9 eV against a measured 8.9 (Afanas'ev and Stesmans, 2000), and MgO's barriers on GaN are 2.3 eV for holes and 0.1 for electrons, against a measured 1.2 and 2.8 (Supardan and colleagues, 2019)."], "quench_ps": 14.4, "partly_crystallised": true, "density_g_cm3": 8.362, "optical_permittivity_zz": 4.417, "gap_ev": {"r2scan": 2.997, "hse06": 3.782, "dielectric_dependent_pbe0": 4.326, "dielectric_dependent_pbe0_with_vibrations": 4.016}, "cations": {"Ho": {"anions_around": 6.0, "median_bond_angstrom": 2.282}, "Zr": {"anions_around": 5.75, "median_bond_angstrom": 2.115}}, "largest_force_left_ev_angstrom": 0.048, "structure_from_learned_potential": {"lattice_angstrom": [[11.456, 0.0, 0.0], [0.0, 11.456, 0.0], [0.0, 0.0, 11.456]], "sites_fractional": [["Ho", 0.8777, 0.1078, 0.7882], ["O", 0.725, 0.3906, 0.7902], ["N", 0.7114, 0.9284, 0.4898], ["Ho", 0.8736, 0.6726, 0.169], ["Ho", 0.0431, 0.9187, 0.1112], ["Ho", 0.5768, 0.9927, 0.6204], ["Ho", 0.3437, 0.9607, 0.1188], ["Ho", 0.889, 0.2756, 0.5092], ["O", 0.9208, 0.4861, 0.8806], ["N", 0.9474, 0.455, 0.5892], ["O", 0.402, 0.3852, 0.1488], ["Ho", 0.6185, 0.0779, 0.3508], ["O", 0.9534, 0.0224, 0.9596], ["Zr", 0.8056, 0.3624, 0.9539], ["N", 0.699, 0.6357, 0.5766], ["Ho", 0.8761, 0.9002, 0.3723], ["Ho", 0.5809, 0.465, 0.5233], ["N", 0.431, 0.6248, 0.8554], ["Ho", 0.698, 0.407, 0.2579], ["Ho", 0.3838, 0.5066, 0.2937], ["O", 0.0033, 0.7973, 0.25], ["O", 0.7208, 0.1351, 0.6786], ["Zr", 0.2791, 0.422, 0.0178], ["O", 0.1775, 0.4729, 0.8719], ["Ho", 0.0227, 0.4166, 0.2139], ["Ho", 0.8586, 0.5915, 0.4588], ["O", 0.4528, 0.0952, 0.0281], ["O", 0.34, 0.9187, 0.9011], ["Ho", 0.0761, 0.7364, 0.6481], ["Ho", 0.1742, 0.6857, 0.2201], ["Ho", 0.3432, 0.9614, 0.4245], ["O", 0.2288, 0.1144, 0.4748], ["Ho", 0.1475, 0.4415, 0.4902], ["O", 0.4853, 0.0912, 0.7738], ["Ho", 0.3238, 0.7069, 0.5256], ["Ho", 0.8124, 0.547, 0.7306], ["O", 0.9764, 0.0617, 0.4369], ["Ho", 0.7898, 0.7989, 0.9127], ["O", 0.7525, 0.752, 0.3013], ["N", 0.669, 0.4295, 0.0549], ["Ho", 0.0452, 0.626, 0.9241], ["N", 0.4719, 0.8326, 0.5568], ["O", 0.4802, 0.8135, 0.0483], ["O", 0.4442, 0.5788, 0.6066], ["O", 0.6846, 0.6462, 0.8436], ["Ho", 0.0491, 0.3621, 0.7535], ["Ho", 0.3276, 0.1413, 0.875], ["O", 0.2063, 0.8234, 0.0802], ["O", 0.9475, 0.7766, 0.0142], ["N", 0.1721, 0.7466, 0.8348], ["Zr", 0.3188, 0.7364, 0.9402], ["O", 0.2942, 0.5961, 0.0782], ["Ho", 0.5798, 0.5926, 0.9903], ["O", 0.15, 0.3174, 0.0949], ["O", 0.4843, 0.3433, 0.6501], ["Ho", 0.6332, 0.8508, 0.1657], ["Ho", 0.1057, 0.1335, 0.3238], ["O", 0.863, 0.5095, 0.2791], ["O", 0.2272, 0.992, 0.2653], ["O", 0.7021, 0.2024, 0.9435], ["O", 0.975, 0.942, 0.7171], ["N", 0.9608, 0.2518, 0.887], ["O", 0.1841, 0.0717, 0.0085], ["O", 0.0353, 0.3084, 0.38], ["O", 0.9132, 0.7107, 0.7731], ["O", 0.6549, 0.876, 0.7689], ["Ho", 0.7871, 0.1086, 0.1024], ["O", 0.8929, 0.2937, 0.1097], ["Ho", 0.5354, 0.959, 0.9105], ["Ho", 0.355, 0.242, 0.5495], ["O", 0.6999, 0.9489, 0.0125], ["Ho", 0.6087, 0.7479, 0.4339], ["N", 0.3903, 0.3312, 0.9081], ["Ho", 0.5301, 0.2758, 0.0596], ["O", 0.0384, 0.5781, 0.113], ["O", 0.9832, 0.1961, 0.6534], ["O", 0.7191, 0.34, 0.4446], ["Ho", 0.5487, 0.7026, 0.7127], ["O", 0.3299, 0.7006, 0.3376], ["O", 0.7156, 0.7084, 0.0658], ["Ho", 0.6024, 0.2506, 0.7681], ["O", 0.6468, 0.2121, 0.2104], ["O", 0.4774, 0.0982, 0.4845], ["O", 0.984, 0.0905, 0.1779], ["N", 0.5696, 0.5351, 0.3436], ["Zr", 0.0402, 0.1882, 0.0256], ["O", 0.3383, 0.3873, 0.435], ["N", 0.9356, 0.7585, 0.5087], ["Ho", 0.1346, 0.9384, 0.8596], ["O", 0.2171, 0.3416, 0.6501], ["O", 0.1989, 0.8623, 0.549], ["Ho", 0.8166, 0.8351, 0.634], ["O", 0.751, 0.9897, 0.2431], ["O", 0.1999, 0.0754, 0.7499], ["Ho", 0.0945, 0.0384, 0.5933], ["O", 0.4917, 0.95, 0.2752], ["O", 0.1613, 0.5168, 0.3137], ["Ho", 0.3425, 0.4749, 0.7419], ["O", 0.192, 0.5908, 0.6039]]}, "structure_after_r2scan": {"lattice_angstrom": [[11.134, 0.112, -0.089], [0.112, 11.258, -0.228], [-0.089, -0.228, 11.689]], "sites_fractional": [["Ho", 0.872, 0.1059, 0.7867], ["O", 0.7174, 0.3953, 0.7988], ["N", 0.7163, 0.9239, 0.4964], ["Ho", 0.8704, 0.6692, 0.1695], ["Ho", 0.041, 0.9168, 0.1124], ["Ho", 0.5775, 0.9964, 0.6193], ["Ho", 0.3433, 0.97, 0.1153], ["Ho", 0.8926, 0.2632, 0.5048], ["O", 0.9229, 0.4852, 0.8777], ["N", 0.9449, 0.4487, 0.5888], ["O", 0.4016, 0.3933, 0.1475], ["Ho", 0.6305, 0.1029, 0.357], ["O", 0.9505, 0.0167, 0.9579], ["Zr", 0.8076, 0.3645, 0.9544], ["N", 0.6995, 0.6319, 0.5799], ["Ho", 0.874, 0.893, 0.3798], ["Ho", 0.5806, 0.4564, 0.5259], ["N", 0.4315, 0.6293, 0.8468], ["Ho", 0.7022, 0.4055, 0.2559], ["Ho", 0.3844, 0.4994, 0.3017], ["O", 0.0044, 0.797, 0.2481], ["O", 0.7102, 0.1377, 0.6862], ["Zr", 0.281, 0.4257, 0.0101], ["O", 0.1778, 0.4694, 0.8639], ["Ho", 0.031, 0.4162, 0.2162], ["Ho", 0.8597, 0.5816, 0.4647], ["O", 0.4536, 0.1007, 0.0261], ["O", 0.3376, 0.9247, 0.8977], ["Ho", 0.0768, 0.732, 0.6563], ["Ho", 0.1795, 0.6873, 0.2139], ["Ho", 0.3577, 0.9601, 0.412], ["O", 0.2306, 0.104, 0.4774], ["Ho", 0.1464, 0.4402, 0.4914], ["O", 0.4792, 0.0894, 0.7748], ["Ho", 0.3201, 0.7093, 0.5193], ["Ho", 0.811, 0.544, 0.7332], ["O", 0.9727, 0.0631, 0.4392], ["Ho", 0.7905, 0.8013, 0.9148], ["O", 0.7442, 0.7558, 0.2962], ["N", 0.6733, 0.4386, 0.062], ["Ho", 0.0473, 0.6238, 0.9281], ["N", 0.4705, 0.8332, 0.5496], ["O", 0.4784, 0.822, 0.0465], ["O", 0.4445, 0.579, 0.6005], ["O", 0.6838, 0.6512, 0.8413], ["Ho", 0.0473, 0.3537, 0.7518], ["Ho", 0.3244, 0.141, 0.8771], ["O", 0.2087, 0.8259, 0.0808], ["O", 0.9459, 0.7711, 0.0204], ["N", 0.1661, 0.7488, 0.8373], ["Zr", 0.3189, 0.7423, 0.9367], ["O", 0.2892, 0.6031, 0.0631], ["Ho", 0.5821, 0.5969, 0.9825], ["O", 0.1544, 0.3216, 0.0858], ["O", 0.4812, 0.3462, 0.6518], ["Ho", 0.6334, 0.8621, 0.168], ["Ho", 0.1035, 0.1258, 0.3298], ["O", 0.8676, 0.5091, 0.2827], ["O", 0.2274, 0.9878, 0.2638], ["O", 0.701, 0.2054, 0.9454], ["O", 0.9741, 0.9391, 0.7153], ["N", 0.9614, 0.2492, 0.8869], ["O", 0.1867, 0.0708, 0.0112], ["O", 0.0381, 0.3074, 0.3785], ["O", 0.9124, 0.708, 0.7762], ["O", 0.6556, 0.8789, 0.7676], ["Ho", 0.7872, 0.1104, 0.1058], ["O", 0.8954, 0.2977, 0.1094], ["Ho", 0.5357, 0.9626, 0.9098], ["Ho", 0.3547, 0.2389, 0.5503], ["O", 0.6996, 0.9537, 0.018], ["Ho", 0.6079, 0.7389, 0.4327], ["N", 0.4008, 0.3318, 0.9058], ["Ho", 0.5332, 0.2806, 0.0578], ["O", 0.0412, 0.5727, 0.1144], ["O", 0.9744, 0.1908, 0.654], ["O", 0.7114, 0.2982, 0.4313], ["Ho", 0.5476, 0.7061, 0.7091], ["O", 0.3385, 0.7033, 0.3348], ["O", 0.7145, 0.7137, 0.0627], ["Ho", 0.5895, 0.2563, 0.7788], ["O", 0.646, 0.2153, 0.2042], ["O", 0.4833, 0.0993, 0.4833], ["O", 0.9862, 0.0953, 0.1768], ["N", 0.5757, 0.5283, 0.3551], ["Zr", 0.0395, 0.1894, 0.0271], ["O", 0.3426, 0.3793, 0.4357], ["N", 0.936, 0.7488, 0.5103], ["Ho", 0.1264, 0.9435, 0.8604], ["O", 0.2125, 0.3399, 0.6424], ["O", 0.1908, 0.8545, 0.5597], ["Ho", 0.8159, 0.8298, 0.6355], ["O", 0.7578, 0.9984, 0.2504], ["O", 0.1879, 0.0827, 0.7556], ["Ho", 0.0971, 0.032, 0.5952], ["O", 0.4931, 0.9672, 0.2713], ["O", 0.1686, 0.5209, 0.3186], ["Ho", 0.3381, 0.4833, 0.7337], ["O", 0.1988, 0.5877, 0.6072]]}, "run_times": ["r²SCAN and HSE06 on the channel's crystal in our DFT code (4 atoms): 11 s on 16 vCPUs (Intel Xeon).", "melt, quench and vibrations of the glass with PET-MAD, 6 runs (99 atoms): 1,332 to 1,578 s each on 4 vCPUs (AMD EPYC).", "r²SCAN relaxation of the glass in our DFT code, 6 runs (99 atoms): 191 to 826 s each on 16 vCPUs (Intel Xeon).", "levels of the glass in our DFT code, once with HSE06 and twice with dielectric-dependent PBE0, 6 runs (99 atoms): 366 to 598 s each on 16 vCPUs (Intel Xeon).", "melt and quench of the insulator on the channel with PET-MAD, 10 runs (282 atoms): 505 to 1,393 s each on 16 vCPUs (AMD EPYC, Intel Xeon).", "r²SCAN relaxation of the stack in our DFT code, 10 runs (372 atoms): 559 to 1,793 s each on 16 vCPUs (Intel Xeon)."]}